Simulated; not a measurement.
{"formula": "RbYP2O7", "space_group": "P2_1/c", "property": "effective masses", "method": {"name": "r²SCAN without spin–orbit coupling or phonons, as the bare bands' conductivity masses, averaged over each edge's carriers at 300 K", "program": "The DFT code and BoltzTraP2 26.3.1", "known_error": "We have no test on bands as narrow as its holes', whose masses depend strongly on the functional, and whose real carriers often hop as small polarons, while in our tests the electrons' masses of 12 semiconductors were 8% off HSE06's."}, "notes": ["A carrier's mass is the harmonic mean over directions.", "The distance to the next band is the least at one k-point, among the states within 0.1 eV of the edge.", "A density-of-states mass gives the effective density of states at 300 K, and can lie under the conductivity mass where a band isn't parabolic.", "Coordinates of k are in the reciprocal axes of the conventional cell.", "The remaining notes are on the crystal's structure and ground state.", "The gap in r²SCAN is typically 20 to 30% too narrow, by our tests."], "structure": {"cell": {"a": 7.723, "b": 10.994, "c": 8.703, "beta": 105.52}, "sites": [["Rb", "4e", 0.188, 0.1775, 0.0623], ["Y", "4e", 0.2332, 0.5963, 0.2512], ["P", "4e", 0.1294, 0.6018, 0.815], ["P", "4e", 0.4372, 0.639, 0.687], ["O", "4e", 0.0098, 0.5043, 0.7155], ["O", "4e", 0.0755, 0.7283, 0.7473], ["O", "4e", 0.138, 0.5931, 0.9894], ["O", "4e", 0.3301, 0.5737, 0.8014], ["O", "4e", 0.332, 0.6104, 0.5175], ["O", "4e", 0.3776, 0.0813, 0.7667], ["O", "4e", 0.4492, 0.7264, 0.2279]], "relaxed_in": "r²SCAN", "starting_structure": "a measured one from the Crystallography Open Database"}, "values": {"electron_mass_mₑ": 0.55, "electron_masses_by_direction_mₑ": {"at 15° from [10−1]": 0.52, "along b": 0.54, "at 8° from [101]": 0.59}, "electron_density_of_states_mass_mₑ": 0.54, "effective_density_of_conduction_states_at_300_K_per_cm3": 1e+19, "conduction_bottom_at": "Γ", "distance_to_the_next_conduction_band_eV": 0.91, "hole_mass_mₑ": 9.2, "hole_masses_by_direction_mₑ": {"at 6° from the normal to the ab plane": 5.7, "along b": 9.0, "at 6° from a": 26}, "hole_density_of_states_mass_mₑ": 7.3, "effective_density_of_valence_states_at_300_K_per_cm3": 4.9e+20, "valence_top_at": "zone-boundary point k = (0.5, 0, 0)", "distance_to_the_next_valence_band_eV": 0.0}, "ground_state": {"method": "r²SCAN", "program": "dft", "energy_above_hull_meV_per_atom": 0, "magnetic_order": "none"}, "run_times": {"this_property": ["r²SCAN single point with band energies, 5 runs (44 atoms, 16 k-points): from 19 s (bands at 32 k-points) to 2.3 min (bands at 320 k-points) on 16 vCPUs (AMD EPYC), summing to 6.8 min.", "BoltzTraP2, band interpolation and Boltzmann transport (44 atoms, 11 bands, 320 irreducible k-points): 5 s on 4 vCPUs (AMD EPYC).", "Together these used 1.8 vCPU-hours."]}}